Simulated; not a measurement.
{"series": "infrared bands: on several surfaces: first MoO₂Cl₂ binds at X–H and loses Cl as HCl; and in this step H₂O replaces the grafted group's Cl with OH, releasing HCl", "what_changes": "the surface", "about": "These values are gathered from the members' own records, and the series may have further members that aren't given here. A pair of members is compared in the methods that have both. The methods disagree on it if two put it in opposite orders, each by more than any stated margin, and it's otherwise too close to tell if one is within that margin. Signs are counted likewise. A percentage is null where the mean size is within the margin. Agreement between methods doesn't show that they're right.", "quantities": [{"quantity": "the harmonic wavenumber of the highest heavy-atom stretch of O on A and M, after the step, in cm⁻¹", "methods_and_checks": ["Plane-wave PAW DFT on slabs in VASP 6.6.1, with each method's force constants at its own minimum, for the atoms around the named group alone. In the quantity's name, M stands for an added group's central atom, A for one of the face's own atoms other than C, N, O or a chalcogen, and Hal for a halogen. A mean is over r²SCAN+rVV10's modes of that motion, by our code's assignment, whatever their phase or intensity, so neither it nor a highest mode need be where a member's band peaks. The other methods' modes are matched to those. Anharmonicity, which these values lack, lowers a stretch of H by about 4%, or more if it's hydrogen-bonded. Against 27 measured bands of groups on oxides and nitrides, mostly as powders or films, r²SCAN+rVV10's wavenumbers (with anharmonicity for stretches of H, and otherwise harmonic) are a median 1.5% off, or 27 cm⁻¹, with 11 too high. 25 are within 6%, and the worst is 9% off. Of 24 differences of 20 cm⁻¹ or more between like bands, 19 have the right sign, and their median error is 60%. 2 more measured bands couldn't be matched with a calculated one. 1 hadn't finished, and couldn't turn the verdict. That missed our marks, which were a median of 2.5%, nine in ten within 6%, four signs in five, and differences to 50%."], "members": [{"member": "amorphous InGaZnO₄ with 6.9 OH per nm²", "note": "Here it's the highest heavy-atom stretch of O on Ga and Mo.", "r²SCAN+rVV10": 922.0, "rev-vdW-DF2": 897.0, "PBEsol": 903.0}, {"member": "hydroxylated monoclinic HfO₂(-111), with 2.3 terminal OH and 2.3 bridging OH per nm²", "note": "Here it's the highest heavy-atom stretch of O on Hf and Mo.", "r²SCAN+rVV10": 879.0, "rev-vdW-DF2": 854.0, "PBEsol": 865.0}], "agreement": {"margin": 10.0, "all methods": {"on_each_member's_sign": {"agree": 2, "disagree": 0}, "on_each_pair's_order": {"agree": 1, "disagree": 0}}, "rev-vdW-DF2 against r²SCAN+rVV10": {"on_each_member's_sign": {"agree": 2, "disagree": 0}, "on_each_pair's_order": {"agree": 1, "disagree": 0}, "mean_difference": -25.0, "mean_absolute_difference_as_percent_of_the_mean_size": 2.8, "mean_absolute_difference_in_changes_between_members_as_percent_of_their_mean_size": 0.0}, "PBEsol against r²SCAN+rVV10": {"on_each_member's_sign": {"agree": 2, "disagree": 0}, "on_each_pair's_order": {"agree": 1, "disagree": 0}, "mean_difference": -16.5, "mean_absolute_difference_as_percent_of_the_mean_size": 1.8, "mean_absolute_difference_in_changes_between_members_as_percent_of_their_mean_size": 11.6}}}]}